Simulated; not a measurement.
{"material": "P6/mmm TiB₂(0001) on Fm-3m ScB₁₂(111)", "family": "joints between two conductors", "design": {"substrate": "ScB12", "film": "TiB2", "fit": 1}, "method": "One abrupt interface between two stoichiometric slabs in vacuum, at 0 K, with the film strained to the substrate. Indices are on the axes of each space group's standard setting. Each crystal was relaxed beforehand in r²SCAN+rVV10 in VASP. The learned potential PET-MAD ranked its faces and endings, and with D3 chose the arrangement, and but for magnetic metals and some other magnets set the film's thinning and inner displacements and each slab's far face, which DFT holds as they are. r²SCAN+rVV10 in our DFT code (PAW, 480 eV, dipole correction) relaxed up to 6 Å on each side of the interface, and the same atoms of each slab alone, for up to three pairs of endings. The values are those of the pair with the highest work of separation less the cost of its two cuts, which is the potential's less what the bare slabs gain in DFT.", "check_against_measurements": {"summary": "The works were compared with published values for 30 pairs. The 6 pairs of solid elements, whose values rest on estimated surface energies, were 0.27 J/m² off (root mean square), but the 24 of a metal on a carbide, nitride or boride, mostly measured as liquid drops and then raised by 28% (the median by which the solid metals' calculated surface energies exceed their liquids' measured surface tensions), were 1.3 J/m² too high on average, and their differences hardly beat predicting none (1.15 against 1.26 J/m²). The work functions of 41 faces, nearly all of elements, were 0.31 eV off, and 0.11 eV too low on average. Works between other compounds, and the distance, are unchecked. About a fifth of the library was added after this comparison: most of its magnets, ordered alloys and semimetals, every crystal of over 24 atoms, and those with Pr, Nd or a noble gas.", "properties": {"work of separation": {"bar": "missed, with an error in a change of 1.18 J/m², against a bar of 0.45 and 1.44 for predicting no change", "least_change_taken_as_resolved": "1.45 J/m²"}, "contact potential": {"bar": "missed, with an error in a change of 0.41 eV, against a bar of 0.30 and 0.82 for predicting no change", "least_change_taken_as_resolved": "0.45 eV"}}}, "warnings": ["Nothing tests how far the two crystals would react in time, or whether this interface could be grown. Other faces, endings or oxygen contents can give very different values."], "caution": "Some of these results are doubtful; see the notes after them.", "substrate": {"formula": "ScB12", "space_group": "Fm-3m", "lattice_lengths_A": [7.398, 7.398, 7.398], "face": "(111)", "cells_in_the_ending": 1, "outer_planes_before_relaxing": "B₆, B₃ at 1.4 Å, Sc at 2.1 Å, B₃ at 2.8 Å", "on_the_relaxed_bare_face": "each element's outermost atom lies at a depth of 0.0 Å for B and 2.4 Å for Sc", "bare_work_function_eV": 6.06}, "film": {"formula": "TiB2", "space_group": "P6/mmm", "lattice_lengths_A": [3.026, 3.026, 3.219], "face": "(0001)", "cells_in_the_ending": 1, "outer_planes_before_relaxing": "Ti, B₂ at 1.6 Å", "on_the_relaxed_bare_face": "each element's outermost atom lies at a depth of 0.0 Å for Ti and 1.5 Å for B", "note": "The lattice lengths are the unstrained crystal's, and the bare levels the strained film's.", "bare_work_function_eV": 4.88}, "fit": "3 cells of TiB₂(0001) on 1 of ScB₁₂(111), with [01-10] along [10-1], in 23.7 Å² and 75 atoms; the film is strained by −0.2% and −0.2% in the plane and +0.1% along its normal", "values": {"work_of_separation_J_per_m2": 9.0, "shortest_distance_across_A": 2.35, "contact_potential_eV": -1.18}, "standard_errors": {}, "definitions": {"work_of_separation_J_per_m2": "The energy to part the interface into two relaxed slabs, with the film still strained.", "shortest_distance_across_A": "The shortest distance between an atom of the substrate and one of the film.", "contact_potential_eV": "The film's work function less the substrate's, on the bare faces that join."}, "search": ["the learned potential PET-MAD, with D3's dispersion, relaxed 32 placings of 4 pairs of endings, and has a work of separation of 9.41 J/m² for this one", "ScB₁₂ ends, before relaxing and in one cell of its face, in B₆, B₃ at 1.4 Å, Sc at 2.1 Å, B₃ at 2.8 Å", "TiB₂ ends, before relaxing and in one cell of its face, in Ti, B₂ at 1.6 Å"], "other_endings": [], "bonding": "shortest distance across 2.35 Å (Ti–B, the film's atom first); contacts within 1.17 times their covalent radii and 0.7 Å of both atoms' shortest: Ti–B 75.9 per nm² at 2.35–2.40 Å", "structure": {"cell_A": [[5.231, 0.0, 0.0], [-2.616, 4.531, 0.0], [0.0, 0.0, 38.4]], "symbols": "B B B Sc B B B B B B B B B B B B Sc B B B B B B B B B B B B Sc B B B B B B B B B B B Ti B B Ti B B Ti B B Ti B B Ti B B Ti B B Ti B B Ti B B Ti B B Ti B B Ti B B Ti", "substrate_atoms": 39, "positions_from_the_learned_potential_A": [[1.82, 1.98, 7.2], [2.63, 0.6, 7.2], [3.42, 1.98, 7.2], [2.61, 4.53, 7.93], [0.86, 2.53, 8.43], [0.0, 4.02, 8.42], [-0.87, 2.53, 8.43], [3.46, 3.02, 9.88], [1.77, 3.01, 9.88], [4.35, 1.48, 9.87], [3.5, 0.02, 9.88], [0.88, 1.48, 9.87], [1.73, 0.02, 9.87], [-0.88, 3.53, 11.32], [0.0, 2.0, 11.32], [0.88, 3.53, 11.32], [2.62, 1.51, 12.0], [-1.73, 4.02, 12.69], [0.0, 1.02, 12.69], [1.73, 4.02, 12.69], [3.46, -0.0, 14.13], [1.77, -0.0, 14.13], [1.73, 3.0, 14.13], [0.89, 1.53, 14.13], [-1.73, 3.0, 14.13], [-0.89, 1.53, 14.13], [4.35, 0.51, 15.57], [2.62, 3.51, 15.57], [0.88, 0.51, 15.57], [0.0, 3.01, 16.28], [3.51, 0.99, 16.94], [2.62, 2.54, 16.94], [1.72, 1.0, 16.94], [0.87, 1.49, 18.46], [4.36, 1.49, 18.46], [1.73, 0.01, 18.46], [3.47, 3.03, 18.46], [3.5, 0.01, 18.46], [1.76, 3.03, 18.46], [1.74, 3.02, 31.2], [0.87, 4.53, 31.2], [2.61, 4.53, 29.7], [1.74, 3.02, 28.07], [0.87, 4.53, 28.07], [2.61, 4.53, 26.47], [1.74, 3.02, 24.85], [0.87, 4.53, 24.85], [2.61, 4.53, 23.26], [1.74, 3.02, 21.66], [0.87, 4.52, 21.66], [2.61, 4.53, 20.08], [-0.87, 4.53, 31.2], [0.87, 1.51, 31.2], [2.61, 1.51, 29.7], [-0.87, 4.53, 28.07], [0.87, 1.51, 28.07], [2.61, 1.51, 26.47], [-0.87, 4.53, 24.85], [0.87, 1.51, 24.85], [2.61, 1.51, 23.25], [-0.87, 4.52, 21.66], [0.87, 1.51, 21.66], [2.61, 1.51, 20.09], [4.36, 1.51, 31.2], [3.48, 3.02, 31.2], [-0.0, 3.02, 29.7], [4.36, 1.51, 28.07], [3.49, 3.02, 28.07], [-0.0, 3.02, 26.47], [4.36, 1.51, 24.85], [3.49, 3.02, 24.85], [-0.0, 3.02, 23.25], [-0.87, 1.51, 21.66], [-1.74, 3.02, 21.66], [-0.0, 3.02, 20.01]], "relaxed_positions_A": [[1.82, 1.98, 7.2], [2.63, 0.6, 7.2], [3.42, 1.98, 7.2], [2.61, 4.53, 7.93], [0.86, 2.53, 8.43], [0.0, 4.02, 8.42], [-0.87, 2.53, 8.43], [3.46, 3.02, 9.88], [1.77, 3.01, 9.88], [4.35, 1.48, 9.87], [3.5, 0.02, 9.88], [0.88, 1.48, 9.87], [1.73, 0.02, 9.87], [-0.88, 3.53, 11.32], [0.0, 2.0, 11.32], [0.88, 3.53, 11.32], [2.62, 1.51, 12.0], [-1.73, 4.02, 12.69], [0.0, 1.02, 12.69], [1.73, 4.02, 12.69], [3.46, 0.0, 14.13], [1.77, 0.0, 14.13], [1.73, 3.0, 14.13], [0.89, 1.53, 14.13], [-1.73, 3.0, 14.13], [-0.89, 1.53, 14.13], [4.35, 0.51, 15.57], [2.62, 3.51, 15.58], [0.89, 0.51, 15.58], [-0.01, 3.03, 16.42], [3.51, 0.99, 16.95], [2.62, 2.54, 16.95], [1.73, 0.99, 16.95], [0.86, 1.49, 18.47], [4.35, 1.49, 18.47], [1.71, 0.02, 18.48], [3.46, 3.04, 18.48], [3.5, 0.01, 18.47], [1.76, 3.04, 18.47], [1.73, 3.02, 31.25], [0.86, 4.53, 31.25], [2.61, 4.53, 29.75], [1.74, 3.02, 28.11], [0.86, 4.53, 28.11], [2.61, 4.53, 26.51], [1.74, 3.02, 24.9], [0.86, 4.53, 24.9], [2.61, 4.53, 23.29], [1.73, 3.02, 21.68], [0.86, 4.53, 21.69], [2.61, 4.53, 20.11], [-0.88, 4.53, 31.25], [0.86, 1.51, 31.25], [2.61, 1.51, 29.75], [-0.88, 4.53, 28.11], [0.86, 1.51, 28.11], [2.61, 1.51, 26.51], [-0.88, 4.53, 24.9], [0.86, 1.51, 24.9], [2.61, 1.51, 23.29], [-0.88, 4.53, 21.68], [0.86, 1.51, 21.68], [2.61, 1.51, 20.11], [4.35, 1.51, 31.25], [3.48, 3.02, 31.25], [-0.01, 3.02, 29.75], [4.35, 1.51, 28.11], [3.48, 3.02, 28.11], [-0.01, 3.02, 26.51], [4.35, 1.51, 24.9], [3.48, 3.02, 24.9], [-0.01, 3.02, 23.28], [-0.88, 1.52, 21.69], [-1.75, 3.02, 21.68], [-0.01, 3.02, 20.03]], "largest_force_eV_per_A": 0.018}, "notes_on_the_results": {"warnings": ["ScB₁₂ has few states at its Fermi level, which its faces, strain or doping can therefore move, and it's calculated without spin–orbit coupling."]}, "run_times": ["structure search with the learned potential PET-MAD and D3 (75 atoms): 186 s on 16 vCPUs (AMD EPYC).", "r²SCAN+rVV10 relaxation of a slab in our DFT code, 3 runs (36 to 75 atoms): 84 to 139 s each on 16 vCPUs (Intel Xeon).", "r²SCAN+rVV10 single point of a slab in our DFT code, 3 runs (36 to 75 atoms): 139 to 568 s each on 16 vCPUs (Intel Xeon)."]}